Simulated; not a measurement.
{"material": "P6₃/mmc Ti₃Al(0001) on R-3m PdCoO₂(0001)", "family": "joints between two conductors", "design": {"substrate": "PdCoO2", "film": "Ti3Al", "fit": 1}, "method": "One abrupt interface between two stoichiometric slabs in vacuum, at 0 K, with the film strained to the substrate. Indices are on the axes of each space group's standard setting. Each crystal was relaxed beforehand in r²SCAN+rVV10 in VASP. The learned potential PET-MAD ranked its faces and endings, and with D3 chose the arrangement, and but for magnetic metals and some other magnets set the film's thinning and inner displacements and each slab's far face, which DFT holds as they are. r²SCAN+rVV10 in our DFT code (PAW, 480 eV, dipole correction) relaxed up to 6 Å on each side of the interface, and the same atoms of each slab alone, for up to three pairs of endings. The values are those of the pair with the highest work of separation less the cost of its two cuts, which is the potential's less what the bare slabs gain in DFT.", "check_against_measurements": {"summary": "The works were compared with published values for 30 pairs. The 6 pairs of solid elements, whose values rest on estimated surface energies, were 0.27 J/m² off (root mean square), but the 24 of a metal on a carbide, nitride or boride, mostly measured as liquid drops and then raised by 28% (the median by which the solid metals' calculated surface energies exceed their liquids' measured surface tensions), were 1.3 J/m² too high on average, and their differences hardly beat predicting none (1.15 against 1.26 J/m²). The work functions of 41 faces, nearly all of elements, were 0.31 eV off, and 0.11 eV too low on average. Works between other compounds, and the distance, are unchecked. About a fifth of the library was added after this comparison: most of its magnets, ordered alloys and semimetals, every crystal of over 24 atoms, and those with Pr, Nd or a noble gas.", "properties": {"work of separation": {"bar": "missed, with an error in a change of 1.18 J/m², against a bar of 0.45 and 1.44 for predicting no change", "least_change_taken_as_resolved": "1.45 J/m²"}, "contact potential": {"bar": "missed, with an error in a change of 0.41 eV, against a bar of 0.30 and 0.82 for predicting no change", "least_change_taken_as_resolved": "0.45 eV"}}}, "warnings": ["Nothing tests how far the two crystals would react in time, or whether this interface could be grown. Other faces, endings or oxygen contents can give very different values."], "substrate": {"formula": "PdCoO2", "space_group": "R-3m", "lattice_lengths_A": [2.817, 2.817, 17.74], "face": "(0001)", "cells_in_the_ending": 1, "outer_planes_before_relaxing": "Pd, O at 2.0 Å, Co at 3.0 Å", "on_the_relaxed_bare_face": "each element's outermost atom lies at a depth of 0.0 Å for Pd, 2.0 Å for O and 3.0 Å for Co", "bare_work_function_eV": 4.52}, "film": {"formula": "Ti3Al", "space_group": "P6_3/mmc", "lattice_lengths_A": [5.74, 5.74, 4.624], "face": "(0001)", "cells_in_the_ending": 1, "outer_planes_before_relaxing": "Ti₃Al, Ti₃Al at 2.3 Å", "on_the_relaxed_bare_face": "each element's outermost atom lies at a depth of 0.0 Å for Al and 0.1 Å for Ti", "note": "The lattice lengths are the unstrained crystal's, and the bare levels the strained film's.", "bare_work_function_eV": 4.4}, "fit": "1 cell of Ti₃Al(0001) on 4 of PdCoO₂(0001), with [1-210] along [1-210], in 27.5 Å² and 52 atoms; the film is strained by −1.8% and −1.8% in the plane and +1.0% along its normal", "values": {"work_of_separation_J_per_m2": 6.65, "shortest_distance_across_A": 2.58, "contact_potential_eV": -0.12}, "standard_errors": {}, "definitions": {"work_of_separation_J_per_m2": "The energy to part the interface into two relaxed slabs, with the film still strained.", "shortest_distance_across_A": "The shortest distance between an atom of the substrate and one of the film.", "contact_potential_eV": "The film's work function less the substrate's, on the bare faces that join."}, "search": ["the learned potential PET-MAD, with D3's dispersion, relaxed 32 placings of 2 pairs of endings, and has a work of separation of 6.44 J/m² for this one", "PdCoO₂ ends, before relaxing and in one cell of its face, in Pd, O at 2.0 Å, Co at 3.0 Å", "Ti₃Al ends, before relaxing and in one cell of its face, in Ti₃Al, Ti₃Al at 2.3 Å"], "other_endings": ["in the same DFT with PdCoO₂ ending in O, Co at 1.0 Å, O at 1.9 Å, which ranks 0.69 J/m² behind: contact potential −3.49 eV and work of separation 5.94 J/m², with a bare work function of 7.89 eV for PdCoO₂ and Al–O nearest across (its joined cell's furthest atom, of O, moved 0.28 Å)"], "bonding": "shortest distance across 2.58 Å (Al–Pd, the film's atom first); contacts within 1.17 times their covalent radii and 0.7 Å of both atoms' shortest: Al–Pd 10.9 per nm² at 2.58–2.59 Å, Ti–Pd 32.7 per nm² at 2.61–2.64 Å", "structure": {"cell_A": [[5.634, 0.0, 0.0], [-2.817, 4.879, 0.0], [0.0, 0.0, 34.56]], "symbols": "O Co O Pd O Co O Pd O Co O Pd O Co O Pd O Co O Pd O Co O Pd O Co O Pd O Co O Pd Ti Ti Ti Al Ti Ti Ti Al Ti Ti Ti Al Ti Ti Ti Al Ti Ti Ti Al", "substrate_atoms": 32, "positions_from_the_learned_potential_A": [[1.41, 0.82, 6.65], [0.0, 1.63, 7.51], [-1.41, 2.45, 8.5], [-1.41, 2.44, 10.46], [-1.41, 2.44, 12.45], [1.41, 0.81, 13.41], [0.0, 1.62, 14.35], [-0.0, 1.63, 16.52], [0.0, 3.26, 6.65], [-1.41, 4.07, 7.51], [0.0, 0.01, 8.5], [0.0, 0.0, 10.46], [-2.82, 4.88, 12.45], [-0.0, 3.25, 13.41], [-1.41, 4.07, 14.35], [-1.41, 4.07, 16.52], [4.23, 0.82, 6.65], [2.82, 1.63, 7.51], [1.41, 2.45, 8.5], [1.41, 2.44, 10.46], [1.41, 2.44, 12.45], [4.23, 0.81, 13.41], [2.82, 1.62, 14.35], [2.82, 1.63, 16.51], [2.82, 3.26, 6.65], [1.41, 4.07, 7.51], [2.82, 0.01, 8.5], [2.82, 0.0, 10.46], [0.0, 4.88, 12.45], [2.82, 3.25, 13.41], [1.41, 4.06, 14.35], [1.41, 4.07, 16.52], [4.31, 0.77, 27.81], [1.34, 0.77, 27.81], [2.82, 3.34, 27.81], [0.01, 3.25, 27.91], [1.39, 2.46, 25.56], [-1.39, 2.46, 25.55], [0.01, 4.86, 25.56], [0.01, 0.0, 25.5], [4.26, 0.8, 23.2], [1.39, 0.8, 23.2], [2.82, 3.28, 23.2], [0.01, 3.26, 23.2], [1.38, 2.46, 20.88], [-1.37, 2.46, 20.88], [0.0, 4.85, 20.88], [0.0, 0.0, 20.87], [4.24, 0.8, 18.58], [1.39, 0.8, 18.58], [2.82, 3.27, 18.59], [0.0, 3.25, 18.52]], "relaxed_positions_A": [[1.41, 0.82, 6.65], [0.0, 1.63, 7.51], [-1.41, 2.45, 8.5], [-1.41, 2.44, 10.46], [-1.41, 2.44, 12.46], [1.41, 0.81, 13.42], [0.0, 1.63, 14.38], [0.0, 1.62, 16.54], [0.0, 3.26, 6.65], [-1.41, 4.07, 7.51], [0.0, 0.01, 8.5], [0.0, 0.0, 10.46], [-2.81, 4.88, 12.46], [0.0, 3.25, 13.42], [-1.41, 4.07, 14.38], [-1.41, 4.07, 16.54], [4.23, 0.82, 6.65], [2.82, 1.63, 7.51], [1.41, 2.45, 8.5], [1.41, 2.44, 10.46], [1.41, 2.44, 12.46], [4.23, 0.81, 13.42], [2.82, 1.63, 14.37], [2.82, 1.63, 16.55], [2.82, 3.26, 6.65], [1.41, 4.07, 7.51], [2.82, 0.01, 8.5], [2.82, 0.0, 10.46], [0.0, 4.88, 12.46], [2.82, 3.25, 13.42], [1.41, 4.07, 14.38], [1.42, 4.07, 16.54], [4.31, 0.76, 27.84], [1.34, 0.77, 27.84], [2.82, 3.33, 27.84], [0.01, 3.25, 27.94], [1.39, 2.45, 25.59], [-1.38, 2.45, 25.59], [0.01, 4.86, 25.59], [0.01, 0.0, 25.53], [4.26, 0.8, 23.23], [1.39, 0.8, 23.23], [2.82, 3.28, 23.23], [0.01, 3.25, 23.23], [1.39, 2.46, 20.88], [-1.37, 2.46, 20.88], [0.01, 4.84, 20.88], [0.01, -0.0, 20.9], [4.26, 0.79, 18.6], [1.39, 0.79, 18.6], [2.82, 3.29, 18.6], [0.01, 3.25, 18.54]], "largest_force_eV_per_A": 0.022}, "run_times": ["structure search with the learned potential PET-MAD and D3 (52 atoms): 140 s on 16 vCPUs (AMD EPYC).", "r²SCAN+rVV10 relaxation of a slab in our DFT code, 5 runs (20 to 52 atoms): 27 to 143 s each on 16 vCPUs (AMD EPYC, Intel Xeon).", "r²SCAN+rVV10 single point of a slab in our DFT code, 5 runs (20 to 52 atoms): 28 to 221 s each on 16 vCPUs (AMD EPYC, Intel Xeon)."]}